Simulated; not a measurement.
{"formula": "HfZrMo", "space_group": "I4mm", "property": "Bader charges", "method": {"name": "r²SCAN, with Bader's analysis of the density", "program": "our DFT code", "known_error": "In our tests on over 100 crystals, our DFT code's and VASP's mean charges of an element differed by 0.01 e in the median, and by about 0.3 e at most, in perchlorates, where our DFT code's match a calculation with all the electrons."}, "notes": ["A Bader charge is not an oxidation state: in a salt it's usually smaller, and in an alloy it also counts how the atoms share the space.", "Our own script averages the atoms' charges, and gives any maximum of the density on a bond between two like atoms of a non-metal or metalloid to those atoms.", "Electrons between the atoms, as in an electride, count as an atom's unless the density has a maximum there.", "The values leave out spin–orbit coupling."], "caution": "The crystal's structure or ground state is in some doubt; see the notes after the results.", "structure": {"cell": {"a": 3.38, "c": 10.591}, "sites": [["Hf", "2a", 0, 0, 0], ["Zr", "2a", 0, 0, 0.2933], ["Mo", "2a", 0, 0, 0.644]], "relaxed_in": "r²SCAN", "starting_structure": "a calculated one from the Alexandria database"}, "values": {"mean_charges_e": {"Hf": 0.65, "Zr": 0.83, "Mo": -1.48}, "mean_basin_volumes_Å3": {"Hf": 18.8, "Zr": 17.6, "Mo": 24.1}}, "ground_state": {"method": "r²SCAN", "program": "our DFT code", "energy_above_hull_meV_per_atom": 119, "magnetic_order": "ferromagnetic", "kind_of_order_is_decided_in_this_method": false}, "notes_on_the_results": {"notes": ["The remaining notes are on the crystal's structure and ground state.", "The magnetic order is undecided, since the lowest states are too close to rank with confidence. DFT often gives a metal weak moments that the real one lacks, so this one's may not be real."]}, "run_times": {"this_property": ["Our DFT code, r²SCAN single point with Bader charges, 2 runs (3 atoms, 4,000 k-points, spin-polarised): 88 s to 3.2 min each on 4 vCPUs."]}}